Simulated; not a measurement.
{"formula": "TiBe3", "space_group": "R-3m", "property": "optical response and colour of a metal", "method": {"name": "r²SCAN", "program": "dft", "known_error": "In our tests on 21 metals, its reflectance near 633 nm missed the measured one by 4 percentage points in the median, but by 19 to 28 in copper, TiN and AuAl₂, and in an earlier test by 38 in VN."}, "notes": ["The spectrum is that of independent particles, without local fields or spin–orbit coupling. The free electrons' damping isn't calculated, but taken as 0.1 eV. The transitions between bands are smeared by 0.1 eV, and their lifetimes, which would smooth peaks and dips, are left out.", "A reflectance is a flat surface's at normal incidence, and the colour is that of its mirror reflection in daylight. They and ε are means over polarisations. The film is free-standing and has that mean ε, and the sunlight is AM1.5G. The sphere is far smaller than the wavelength, and a value for a range is a mean over photon energy.", "These are the figures of the magnetic order that is given, and can change much with that order. The plasma energy and colour can be far off if the moments are false.", "The lowest plasmon is taken as the first energy at which ε₁ rises through zero with an ε₂ under 2, or under 5 if that zero is sharp. The strongest peak of energy loss can lie far higher. Over 8 eV ε₁ often grazes zero, so the plasmon can be many eV wide, and another zero could have counted. Its energy hasn't been tested against measurement.", "The remaining notes are on the crystal's structure and ground state.", "r²SCAN can give a metal moments that are too large, or that the real one lacks, and can choose the wrong order."], "values": {"unscreened_plasma_energy_of_free_electrons_eV": 3.57, "least_unscreened_plasma_energy_over_polarisations_eV": 3.48, "polarisation_of_plasmon_and_onset": "none, as they are those of the mean ε", "lowest_plasmon_eV": 18.76, "interband_onset_eV": null, "reflectance_percent": {"450 nm": 50, "550 nm": 51, "633 nm": 53, "650 nm": 54}, "permittivity_at_633_nm": {"ε1": 0.3, "ε2": 20}, "interband_ε2": {"0.5 eV": 49, "0.75 eV": 39, "1 eV": 33, "1.25 eV": 26, "1.5 eV": 23, "2 eV": 19, "3 eV": 14, "5 eV": 7.3}, "colour_CIELAB": {"L*": 77, "a*": 1, "b*": 1, "C*": 2}, "sunlight_absorbed_by_an_opaque_piece_percent": 44, "daylight_through_a_10_nm_film_percent": 25, "width_of_hyperbolic_range_eV": 0.0, "absorption_of_a_small_sphere_in_water_um2_per_um3": {"400 to 700 nm": 15, "700 to 1350 nm": 5.6}, "mean_interband_ε2_from_800_to_2500_nm": 33}, "structure": {"cell": {"a": 4.481, "c": 21.153}, "sites": [["Ti", "3a", 0, 0, 0], ["Ti", "6c", 0, 0, 0.1422], ["Be", "3b", 0, 0, 0.5], ["Be", "6c", 0, 0, 0.3339], ["Be", "18h", 0.1656, 0.8344, 0.2521]], "relaxed_in": "r²SCAN", "starting_structure": "a calculated one from the Materials Project"}, "ground_state": {"method": "r²SCAN", "program": "dft", "energy_above_hull_meV_per_atom": 0, "magnetic_order": "ferromagnetic"}, "notes_on_the_results": {"notes": ["The free electrons' plasma energy is 3.57 eV (3.6 across c and 3.5 along c). The mean ε₁ first rises through zero at 1.35 eV, but with an ε₂ of 25 that is too damped to count as a plasmon. The lowest zero that is sharp, or has little loss, is the plasmon at 18.76 eV.", "Up to 8 eV, the mean ε₂ of the transitions between bands has a local peak of 8.4 at 7.2 eV. It is already over 1 at 0.3 eV, the lowest energy that is looked at, so no onset is given. A clear window, in which it stays under 1 just above the plasmon, is looked for only where the plasmon lies under 5 eV.", "At 633 nm, by axis, ε is 2.0 + 19i across c and −3.0 + 23i along c. Depending on the polarisation, it reflects 51% across c and 58% along c, a contrast of 7 points.", "The absorption of a small sphere of it in water has no strong, clear peak between 0.5 and 5 eV, but rises to 66 μm² per μm³ by 5 eV. The sphere's plasmon needs ε₁ near −3.5 and a small ε₂.", "From 1.74 eV to 2.61 eV, ε₁ is negative for one polarisation and positive for another, and that is the widest of several such stretches. But to count as hyperbolic it has to be larger in size than ε₂ in both, and no such range is 0.05 eV wide. Within that stretch it comes nearest at 1.96 eV, where ε is 2.0 + 19i across c and −3.0 + 23i along c."]}, "run_times": {"this_property": ["r²SCAN single point with independent-particle optics (12 atoms, 864 k-points, 57 empty bands, spin-polarised): 5.0 min on 16 vCPUs (AMD EPYC)."]}}